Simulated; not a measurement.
{"formula": "SrSnO2", "space_group": "Pmmn", "property": "Bader charges", "method": {"name": "r²SCAN+rVV10, with Bader's analysis of the density", "program": "our DFT code", "known_error": "In our tests on over 100 crystals, our DFT code's and VASP's mean charges of an element differed by 0.01 e in the median, and by about 0.3 e at most, in perchlorates, where our DFT code's match a calculation with all the electrons."}, "notes": ["A Bader charge is not an oxidation state: in a salt it's usually smaller, and in an alloy it also counts how the atoms share the space.", "Our own script averages the atoms' charges, and gives any maximum of the density on a bond between two like atoms of a non-metal or metalloid to those atoms.", "The values leave out spin–orbit coupling.", "The remaining notes are on the crystal's structure and ground state.", "The gap in r²SCAN+rVV10 is typically 20 to 30% too narrow, by our tests."], "structure": {"origin_choice": 2, "cell": {"a": 3.695, "b": 6.104, "c": 7.275}, "sites": [["Sr", "2a", 0.25, 0.25, 0.1135], ["Sn", "2a", 0.25, 0.25, 0.6348], ["O", "4e", 0.25, 0.0142, 0.8195]], "relaxed_in": "r²SCAN+rVV10", "starting_structure": "a calculated one from the Alexandria database"}, "values": {"mean_charges_e": {"Sr": 1.61, "Sn": 1.12, "O": -1.37}, "mean_basin_volumes_Å3": {"Sr": 17.3, "Sn": 29.5, "O": 17.6}}, "ground_state": {"method": "r²SCAN+rVV10", "program": "our DFT code", "energy_above_hull_meV_per_atom": 187, "magnetic_order": "none"}, "run_times": {"this_property": ["Our DFT code, r²SCAN+rVV10 single point with Bader charges (8 atoms, 240 k-points): 13 s on 4 vCPUs (AMD EPYC)."]}}